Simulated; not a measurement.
{"formula": "AuOF", "space_group": "R-3", "property": "point defect", "of": {"defect": "S on O's site"}, "method": {"name": "HSE06 supercell at one k-point, with the atoms held where r²SCAN left them after a search in PBEsol, and corrected for its size", "program": "VASP 6.6.1, with our DFT code for the band gap and the permittivities, and pydefect 0.10.1 for the correction", "known_error": "This sort of defect wasn't checked systematically, but donors' levels deeper than 0.1 eV were 0.3 eV from measured ones on average, and anion vacancies' 0.5 eV; it binds localised holes less deeply than our study in r²SCAN, by up to 2 eV in the widest gaps."}, "notes": ["Charges from +2 to −2 were calculated, in a supercell of 72 atoms whose images lie 11.3 Å apart. There, at one mean-value k-point, away from Γ, VASP relaxed 13 defect structures with PBEsol, and then, with r²SCAN, the best at each charge that the defect held. A relaxation stops, often at its first step in the second functional, once it is predicted to gain under 4 meV more in the first or 8 meV in the second, and that gain is counted. One that runs out of steps may have up to 50 meV left. The size correction (after Kumagai and Oba) uses a static permittivity of 4.9 to 5.1 by axis.", "An electron that might trap itself beside it wasn't sought. Only the nearest neighbours are listed, so longer bonds may be left out.", "The remaining notes are on the crystal's structure and ground state.", "In our tests on compounds of Rh, Ir, Pd, Pt or Au with oxygen or a halogen, the gap in r²SCAN was typically 30 to 50% narrower than HSE06's, which may itself be too wide."], "caution": "Some of these results are doubtful; see the notes after them.", "values": {"host_band_gap_eV": 3.23, "stable_charges": null, "transition_levels": [{"charges": "+1/0", "above_valence_band_eV": null, "below_conduction_band_eV": null}]}, "structure": {"cell": {"a": 13.35, "c": 6.239}, "sites": [["Au", "18f", 0.0537, 0.4658, 0.1795], ["O", "18f", 0.0054, 0.5837, 0.1201], ["F", "18f", 0.0725, 0.2136, 0.7899]], "relaxed_in": "r²SCAN", "starting_structure": "a guess, made by putting other elements into another crystal's structure, and relaxing or resizing it with learned potentials"}, "ground_state": {"method": "r²SCAN", "program": "our DFT code", "energy_above_hull_meV_per_atom": 0, "magnetic_order": "none"}, "notes_on_the_results": {"notes": ["VASP then ran HSE06 on two of the defect's structures and on the perfect cell, with the atoms held. Those are the states that were stable in r²SCAN or might become so, and the hybrid hasn't tested any other charge. The valence-band top is the perfect cell's highest level, moved by r²SCAN's step from its k-point to the true top, and the gap of 3.2 eV is HSE06's by our DFT code. These values leave out spin–orbit coupling, which narrows the ground state's gap by 0.03 eV.", "A carrier is widely spread in the hybrid. In so small a cell its exchange with itself and the size correction then make its level too deep, so that isn't settled.", "As the Fermi level rises through the gap, the defect's charge seems to go from +1 to 0. (+1/0) isn't settled, and came out 0.10 eV above the valence-band top and 3.13 eV below the conduction-band bottom. No negative state was found to be stable in the gap.", "Counting from the valence-band top, the study from r²SCAN's energies, in the same gap, has (+1/0) at 0.26 eV. That study's energy at a charge of +1 isn't plain r²SCAN's, whose self-interaction tends to spread a carrier. The trapped hole's energy is taken from its orbital, as calculated in the same structure without that carrier.", "At a charge of 0, it has 3 Au at 2.26 Å, where O had 3 Au at 1.98 to 2.01 Å, and lies 0.5 Å off the site. At a charge of +1, with one unpaired electron and 52% of the atoms' spin on one O, it has 3 Au at 2.25 Å, where O had 3 Au at 1.98 to 2.01 Å, and lies 0.5 Å off the site.", "At a charge of +1 a carrier has a wide orbital, which in so small a cell gains up to 0.10 eV too much by exchange with itself, so it may be bound that much less.", "HSE06 often makes so wide a gap too narrow, by a few tenths of an eV or, in the widest, by over 2 eV, so levels may lie further from one edge or both than is given, and one just inside the true gap may be missed."]}, "run_times": {"this_property": ["Our DFT code, r²SCAN single point (18 atoms, 32 k-points): 9 s on 4 vCPUs (AMD EPYC).", "Our DFT code, HSE06 single point with band energies (18 atoms, 32 k-points, bands at 2 k-points): 71 s on 16 vCPUs (AMD EPYC).", "Our DFT code, r²SCAN single point with band energies (18 atoms, 80 k-points, bands at 4 k-points): 12 s on 4 vCPUs (AMD EPYC).", "Our DFT code, r²SCAN DFPT Γ-point phonons, permittivity and Born charges with their ground state (18 atoms, 54 k-points, further k-points of its own for the field's response): 44 s on 16 vCPUs (AMD EPYC).", "pydefect, finite-size charge corrections, 17 runs: 2 to 5 s each on 4 vCPUs, summing to 49 s.", "Its runs, timed or not, include those on the perfect crystal, and the semilocal search for the defect's structures."]}}